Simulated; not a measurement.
{"formula": "RhPdSn4", "space_group": "P4/mmm", "property": "plasma frequency and Fermi velocity", "method": {"name": "r²SCAN", "program": "The DFT code and BoltzTraP2 26.3.1", "known_error": "In our tests on 28 metals, its plasma frequencies missed the measured ones by 13% in the median and were mostly too high, most of all in the magnets Fe and FeSn, at 1.7 and 2.6 times the measured."}, "notes": ["BoltzTraP2 interpolated the bands from 366 irreducible k-points. The sums over the Fermi surface are at 300 K, without spin–orbit coupling. The plasma frequency is Drude's, unscreened. All electrons are taken to have one mean free path λ, which isn't calculated. Correlations that make electrons heavier are left out."], "structure": {"cell": {"a": 4.529, "c": 6.402}, "sites": [["Rh", "1a", 0, 0, 0], ["Pd", "1d", 0.5, 0.5, 0.5], ["Sn", "4i", 0, 0.5, 0.2458]], "relaxed_in": "r²SCAN", "starting_structure": "a calculated one from the Alexandria database"}, "values": {"plasma_frequency_eV": 5.77, "rms_fermi_velocity_1e5_m_per_s": 8.73, "resistivity_times_mean_free_path_1e-16_ohm_m2": 14.0, "lowest_plasma_frequency_eV": 5.41, "highest_plasma_frequency_eV": 5.94, "resistivity_times_mean_free_path_along_best_axis_1e-16_ohm_m2": 13.5, "resistivity_times_mean_free_path_along_worst_axis_1e-16_ohm_m2": 15.1}, "ground_state": {"method": "r²SCAN", "program": "dft", "energy_above_hull_meV_per_atom": 0, "magnetic_order": "none"}, "notes_on_the_results": {"notes": ["The plasma frequency is 5.94 eV in the ab plane and 5.41 along c, with a root mean square of 5.77. On their own k-mesh, these sums have 0.37 states per eV and atom at the Fermi level.", "The resistivity times λ is 13.5 × 10⁻¹⁶ Ω m² in the ab plane and 15.1 along c, with a harmonic mean of 14.0."]}, "run_times": {"this_property": ["r²SCAN single point with band energies, 2 runs (6 atoms, 360 k-points): 12 s (bands at 63 k-points) and 13 s (bands at 160 k-points) on 4 vCPUs (AMD EPYC).", "r²SCAN single point with band energies, 3 runs (6 atoms, 360 k-points): from 7 s (bands at 366 k-points) to 9 s (bands at 320 k-points) on 16 vCPUs (AMD EPYC), summing to 24 s.", "BoltzTraP2, band interpolation and Boltzmann transport, 3 runs (6 atoms, 6 bands): from 14 s (63 irreducible k-points) to 18 s (160 irreducible k-points) on 4 vCPUs (AMD EPYC), summing to 49 s.", "Together these used 11 vCPU-minutes."]}}